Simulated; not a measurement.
{"formula": "Ag2Al2Te3Se", "space_group": "C2", "property": "band gap under pressure", "method": {"name": "r²SCAN+rVV10, from cells of slightly less and more volume with the shape and atoms relaxed, at 0 K", "program": "dft", "known_error": "In our tests of r²SCAN on nine mostly stiff crystals without moments, the gap's dE/d ln V was on average 1.0 eV from the measured one and its dE/dP 7 meV per GPa, though a soft crystal's error per GPa can be many times that."}, "notes": ["The slopes leave out spin–orbit coupling, which can change them.", "The remaining notes are on the crystal's structure and ground state.", "r²SCAN+rVV10 puts Cu's and Ag's filled d levels too high, so such a compound's gap is typically 0.6 to 1.1 eV too narrow, and can close.", "With spin–orbit coupling a gap in r²SCAN+rVV10 is usually too narrow, so it needn't be nearer the real one than the gap without."], "values": {"gap_slope_with_pressure_meV_per_GPa": 57.1, "gap_slope_with_log_volume_eV": -2.98, "least_direct_gap_slope_with_log_volume_eV": -2.98, "hydrostatic_bulk_modulus_GPa": 52.2}, "structure": {"cell": {"a": 13.175, "b": 6.289, "c": 6.218, "beta": 117.11}, "sites": [["Ag", "4c", 0.1188, 0, 0.8582], ["Al", "4c", 0.1205, 0.4774, 0.3822], ["Te", "2a", 0, 0.7102, 0], ["Te", "4c", 0.25, 0.7346, 0.7307], ["Se", "2b", 0, 0.27, 0.5]], "relaxed_in": "r²SCAN+rVV10", "starting_structure": "a calculated one from the Open Quantum Materials Database"}, "ground_state": {"method": "r²SCAN+rVV10", "program": "dft", "energy_above_hull_meV_per_atom": 15, "band_gap_eV": 1.63, "band_gap_with_spin_orbit_eV": 1.5, "magnetic_order": "none"}, "notes_on_the_results": {"notes": ["With 2% less and more volume (steps of 0.02 in ln V), and the shape and atoms relaxed, the pressure changes by +1.09 and −0.99 GPa, which is a bulk modulus of 52.2 GPa. Each 1% of volume changes a by 0.36%, b by 0.30% and c by 0.33%, and the angles too.", "The r²SCAN+rVV10 gap changes by +59 meV when squeezed and by −61 meV when stretched, so dE/d ln V is −2.98 eV and dE/dP is 57.1 meV per GPa.", "The gap stays direct, so the least direct gap has nearly the same slope."]}, "run_times": {"this_property": ["r²SCAN+rVV10 relaxation in a fixed cell, 7 runs (8 atoms, 180 k-points): from 14 s (1 step) to 36 s (6 steps) on 16 vCPUs (AMD EPYC), summing to 2.7 min.", "r²SCAN+rVV10 single point with band energies, 3 runs (8 atoms, 48 k-points): from 23 s (bands at 58 k-points) to 25 s (bands at 49 k-points) on 4 vCPUs (AMD EPYC), summing to 72 s.", "Together these used 48 vCPU-minutes."]}}